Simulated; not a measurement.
{"formula": "La3NiPt2Sn3", "space_group": "P-62m", "property": "plasma frequency and Fermi velocity", "method": {"name": "r²SCAN", "program": "The DFT code and BoltzTraP2 26.3.1", "known_error": "In our tests on 28 metals, its plasma frequencies missed the measured ones by 13% in the median and were mostly too high, most of all in the magnets Fe and FeSn, at 1.7 and 2.6 times the measured."}, "notes": ["BoltzTraP2 interpolated the bands from 108 irreducible k-points. The sums over the Fermi surface are at 300 K, without spin–orbit coupling. The plasma frequency is Drude's, unscreened. All electrons are taken to have one mean free path λ, which isn't calculated. Correlations that make electrons heavier are left out."], "values": {"plasma_frequency_eV": 2.44, "rms_fermi_velocity_1e5_m_per_s": 4.07, "resistivity_times_mean_free_path_1e-16_ohm_m2": 35.2, "lowest_plasma_frequency_eV": 2.07, "highest_plasma_frequency_eV": 3.05, "resistivity_times_mean_free_path_along_best_axis_1e-16_ohm_m2": 23.1, "resistivity_times_mean_free_path_along_worst_axis_1e-16_ohm_m2": 47.7}, "structure": {"cell": {"a": 7.695, "c": 4.105}, "sites": [["La", "3f", 0.414, 0, 0], ["Ni", "1a", 0, 0, 0], ["Pt", "2d", "1/3", "2/3", 0.5], ["Sn", "3g", 0.7629, 0, 0.5]], "relaxed_in": "r²SCAN", "starting_structure": "a calculated one from the Open Quantum Materials Database"}, "ground_state": {"method": "r²SCAN", "program": "dft", "energy_above_hull_meV_per_atom": 0, "magnetic_order": "none"}, "notes_on_the_results": {"notes": ["The plasma frequency is 2.07 eV in the ab plane and 3.05 along c, with a root mean square of 2.44. On their own k-mesh, these sums have 0.32 states per eV and atom at the Fermi level.", "The resistivity times λ is 47.7 × 10⁻¹⁶ Ω m² in the ab plane and 23.1 along c, with a harmonic mean of 35.2."]}, "run_times": {"this_property": ["r²SCAN single point with band energies (9 atoms, 250 k-points, bands at 42 k-points): 29 s on 4 vCPUs (AMD EPYC).", "r²SCAN single point with band energies, 2 runs (9 atoms, 250 k-points): 16 s (bands at 108 k-points) and 29 s (bands at 320 k-points) on 16 vCPUs (AMD EPYC).", "BoltzTraP2, band interpolation and Boltzmann transport, 2 runs (9 atoms, 6 bands): 4 s (42 irreducible k-points) and 4 s (108 irreducible k-points) on 4 vCPUs (AMD EPYC).", "Together these used 14 vCPU-minutes."]}}